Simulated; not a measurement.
{"formula": "Bi3SiO7", "space_group": "P6_3", "property": "magnetic moments under pressure", "method": {"name": "r²SCAN, from cells of slightly less and more volume with the shape and atoms relaxed, at 0 K", "program": "dft", "known_error": "In our tests of r²SCAN on three strongly magnetic metals, the net moment's fall with pressure was within 12% of the measured one in two of them, but three times too small in YFe₂, and in 29 crystals whose d ln m/d ln V was 1 or more, another meta-GGA found no magnetic order in half, and typically differed by a factor of two in the rest."}, "notes": ["The values leave out spin–orbit coupling.", "The remaining notes are on the crystal's structure and ground state.", "Without a U, r²SCAN can turn an insulating oxide or halide with moments into a metal.", "r²SCAN can give a metal moments that are too large, or that the real one lacks, and can choose the wrong order."], "caution": "Some of these results are doubtful; see the notes after them.", "values": {"log_moment_slope_with_log_volume": 0.3, "hydrostatic_bulk_modulus_GPa": 78.3}, "structure": {"cell": {"a": 8.126, "c": 5.351}, "sites": [["Bi", "6c", 0.0973, 0.3429, 0], ["Si", "2b", "1/3", "2/3", 0.5251], ["O", "2b", "1/3", "2/3", 0.2198], ["O", "6c", 0.0841, 0.2425, 0.3739], ["O", "6c", 0.1205, 0.5891, 0.6467]], "relaxed_in": "r²SCAN", "starting_structure": "a calculated one from the Materials Project"}, "ground_state": {"method": "r²SCAN", "program": "dft", "energy_above_hull_meV_per_atom": 105, "magnetic_order": "ferromagnetic", "kind_of_order_is_decided_in_this_method": false}, "notes_on_the_results": {"notes": ["With 2% less and more volume (steps of 0.02 in ln V), and the shape and atoms relaxed, in the same magnetic order, the pressure changes by +1.68 and −1.45 GPa, which is a bulk modulus of 78.3 GPa. Each 1% of volume changes a by 0.33% and c by 0.33%.", "The integral of the spin density's size, which is 0.10 μB per atom, changes by −0.62% when squeezed and by +0.58% when stretched, so d ln m/d ln V is 0.30. The net moment changes by −0.001 and +0.001 μB per formula unit.", "Its elastic constants didn't settle whether the structure is mechanically stable, and these results are for it with its symmetry kept.", "The remaining notes are on the crystal's structure and ground state.", "The magnetic order is undecided, since a rougher run with opposed spins, which are slight within the atomic spheres, ended near or below parallel spins and wasn't followed up.", "The ground state's Fermi level lies about 0.3 eV below a gap of about 3.4 eV, with 2 holes between them for every 22 atoms.", "By the formula's charges, its Bi has a partly filled s shell, so in the real crystal those ions may split into two valences, and have no moments. In our tests the lowest forms of BaBiO₃, SrBiO₃ and BiO₂ had two Bi sites and no moments."]}, "run_times": {"this_property": ["r²SCAN relaxation in a fixed cell, 5 runs (22 atoms, 324 k-points, spin-polarised): from 53 s (3 steps) to 1.7 min (6 steps) on 16 vCPUs (AMD EPYC), summing to 6.0 min."]}}